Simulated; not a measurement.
{"film": "amorphous In–Ga oxide (In:Ga = 1:1)", "defect": "one added H", "method": "Plane-wave PAW DFT in VASP 6.6.1, with the potentials In_d, Ga_d_GW, Zn, O and H, at 450 eV, in a periodic amorphous cell of about 72 metal atoms, made self-consistent at the one k-point (¼, ¼, ¼). Each run begins with a rough one in PBEsol, which in a charged cell gives a BRMIX warning, as it starts from neutral atoms. Every run is a single point at a structure that r²SCAN relaxed in our DFT code, in a cell that a learned potential had quenched. A defect's structure is a minimum from a search about one site. It needn't be the lowest there, nor its charge the stable one. The cell has one defect for about 100 O, and a uniform background cancels any charge. Its O are matched to the perfect film's by the least movement, which also names any vacant site, and a distance from the defect is from the nearest of that site and its H. r²SCAN and LAK are meta-GGAs, and HSE06 is a screened hybrid. A quadrupole coupling, as NMR sees it, is C_Q = eQV_zz/h, where V_zz is the largest principal value in size of the electric field gradient at the nucleus, with the atoms at rest and no spin. η is that tensor's asymmetry, from 0 to 1, and near 1 the sign of C_Q means little. Q is 2.85783 for ²H, −25.58 for ¹⁷O, 772 for ¹¹⁵In, 107 for ⁷¹Ga and 122 for ⁶⁷Zn, in mb (Pyykkö, Mol. Phys. 116, 1328, 2018), the last good to 8%. The cores are frozen, so their polarisation is left out. The atoms described are any H, any hydroxyl's O, the nearest metal to any H on metal and, where electrons are trapped, the nearby metal or pair of metals whose spheres gain most s electrons in r²SCAN. Beside an H, those must also match the metals that hold the electrons in our DFT code. If that leaves no O or no metal, the most changed one is added, which is that within 4 Å whose 1s level the defect moves most, up or down. In, Ga and Zn count as bonded to O within 2.65, 2.35 and 2.5 Å, and to H within 2.45, 2.2 and 2.25, and H to O within 1.3.", "film's_making": "The film is modelled by 8 cubic, periodic and stoichiometric cells of 180 atoms, with no surface and no hydrogen of their own. A learned potential cooled each from a melt, at 10 K/ps from 1,900 to 700 K, at no pressure. r²SCAN relaxed the cells to zero pressure, though a cube keeps a shear stress of about 1 GPa, and aged them: it put a vacancy (neutral, and +2) or a proton at each O, or a hydride beside each metal atom, relaxed, undid that and relaxed again, and kept any form that was over 0.04 eV lower with no O–O or metal–metal bond. A wider search can still find lower ones. A sputtered or ALD film isn't made so, and its structure may differ.", "known_errors": "Against PySCF's r²SCAN with all electrons in 11 small molecules, the gradients at In, Ga and Zn were on average 10 to 12% too small with the usual potentials, and 2 to 4% with semicore ones, which free the next s and p shells. With either they were about 4% too small at O, and 3% too large at H. In four cells of amorphous InGaZnO₄, semicore potentials raised In's by 10%, Ga's by 9% and Zn's by 4%. No value here is corrected for that. In five defects' cells with the usual potentials, a cutoff of 600 eV or four k-points moved an element's in r²SCAN by under 1% on average. No larger cell was tried, and no second code has repeated a film.", "lab_check": "Against seven measured couplings of Zn, Ga and O in crystalline oxides and hydroxides, r²SCAN's median miss was 20%, which misses our bar of 15%, LAK's 20% and HSE06's 18%. r²SCAN's were 20 to 26% too small at three Ga, 43% at the one Zn, and up to 17% too large at three O. With semicore potentials, which we tried afterwards, its median miss was 18%. We found none at In or H, or in a film.", "series": "Quadrupole couplings: added H atoms in amorphous In–Ga oxide (In:Ga = 1:1)", "cell": {"name": "cell 2, site 105", "atoms_with_no_defect": "In36 Ga36 O108", "side_Å": 13.21, "film's_density_g/cm³": 6.02}, "charge": "−1", "hydrogen_is": "H on metal", "atoms_within_4_Å_of_the_defect_or_described_below,_by_their_numbers_in_this_cell,_xyz_in_Å": "H 180: 0.00 0.00 0.00; Ga 71: 0.91 1.40 -0.37; In 13: -0.87 -1.08 1.40; O 117: 2.13 0.54 0.83; O 167: -2.41 -0.50 0.16; O 178: 0.09 1.62 -2.06; O 166: -0.13 2.83 0.34; O 76: -0.41 0.69 2.87; O 134: 0.81 -1.96 2.28; O 90: -1.23 -2.92 0.38; Ga 65: -0.40 0.33 -3.28; O 105: -1.04 -1.38 -2.84; In 24: -1.36 2.32 1.98; In 30: 1.83 -0.23 2.89; Ga 66: 3.45 -0.36 -0.24; Ga 39: -3.48 0.66 -0.73; In 1: -2.75 -2.28 -0.90; O 78: 3.02 -2.15 -0.32; O 158: 2.47 2.73 -0.54; O 115: 3.19 0.24 -1.93; O 131: -3.31 1.84 1.13; In 7: -1.02 3.46 -1.72", "about_this_form": ["This form came from a search for H on metal, which usually isn't the lowest at this charge: in r²SCAN a hydroxyl beside a metal–metal bond is often lower."], "nuclei": [{"nucleus": "²H of atom 180", "is": "an H on metal", "neighbours_(and_how_many_O_each_metal_has)": "Ga at 1.71 Å (4 O), In at 1.98 Å (5 O); nearest O at 2.35 and 2.47 Å", "C_Q_MHz": {"r²SCAN": 0.068, "LAK": 0.071, "HSE06": 0.071}, "η": {"r²SCAN": 0.12, "LAK": 0.12, "HSE06": 0.12}}, {"nucleus": "¹⁷O of atom 167", "is": "the most changed O within 4 Å", "neighbours_(and_how_many_O_each_metal_has)": "Ga at 1.81 Å (5 O), In at 2.06 Å (5 O), In at 2.10 Å (5 O)", "from_the_defect_Å": 2.47, "in_the_perfect_film": "Ga at 1.85 Å (5 O), In at 2.05 Å (5 O), In at 2.19 Å (6 O)", "moved_from_there_Å": 0.56, "in_the_perfect_film_in_r²SCAN": {"C_Q_MHz": -5.22, "η": 0.52}, "C_Q_MHz": {"r²SCAN": -4.9, "LAK": -4.59, "HSE06": 5.16}, "η": {"r²SCAN": 1.0, "LAK": 0.94, "HSE06": 0.97}}, {"nucleus": "⁷¹Ga of atom 71", "is": "the nearest metal to an H on metal", "neighbours": "O at 1.89, 1.90, 1.92 and 2.05 Å; H at 1.71 Å; nearest metal Ga at 3.09 Å", "from_the_defect_Å": 1.71, "in_the_perfect_film": "O at 1.83, 1.83, 1.87 and 1.91 Å; nearest metal Ga at 2.99 Å", "moved_from_there_Å": 0.26, "in_the_perfect_film_in_r²SCAN": {"C_Q_MHz": -19.8, "η": 0.48}, "C_Q_MHz": {"r²SCAN": 17.8, "LAK": 17.9, "HSE06": 18.1}, "η": {"r²SCAN": 0.62, "LAK": 0.63, "HSE06": 0.67}}], "other_atoms_within_4_Å": {"columns": "the atom (and its neighbours), its distance from the defect in Å, C_Q in MHz in the perfect film in r²SCAN, the same here in r²SCAN, LAK and HSE06, and η here in r²SCAN", "rows": ["In 13 (5 O and 1 H, was 5 O) 1.98 -255 -210 -210 -222 0.15", "O 117 (In2Ga2, was InGa2) 2.35 4.17 2.83 2.75 2.84 0.30", "O 178 (InGa2) 2.62 6.55 6.43 6.10 6.63 0.19", "O 166 (In3Ga) 2.85 2.57 2.38 2.20 2.53 0.80", "O 76 (In3Ga) 2.98 3.11 3.68 3.51 3.81 0.79", "O 134 (In2Ga) 3.12 -4.58 -5.28 -5.08 -5.43 0.87", "O 90 (In2Ga) 3.19 4.44 4.46 3.93 4.77 0.73", "Ga 65 (4 O) 3.32 10.6 11.9 12.0 12.3 0.33", "O 105 (InGa2, was In2Ga2) 3.32 -3.11 -2.94 -2.84 -2.98 0.85", "In 24 (5 O) 3.34 -223 -227 -224 -240 0.30", "In 30 (6 O) 3.43 -349 -312 -310 -329 0.75", "Ga 66 (4 O) 3.48 18.0 20.6 20.7 21.4 0.48", "Ga 39 (5 O) 3.61 15.2 20.9 21.3 21.6 0.71", "In 1 (5 O, was 6 O) 3.68 264 251 249 265 0.30", "O 78 (InGa2) 3.72 4.93 4.96 4.65 5.14 0.37", "O 158 (In3Ga) 3.72 -0.95 -1.37 -1.27 -1.46 0.87", "O 115 (In2Ga) 3.74 4.09 3.78 3.47 3.98 0.46", "O 131 (In3Ga) 3.95 -2.53 -3.18 -2.99 -3.33 0.48", "In 7 (6 O) 4.00 43 -85 -84 -90 0.79"]}, "run_times": ["r²SCAN ground state, with core levels and field gradients, in VASP, 2 runs (180 to 181 atoms): 407 to 678 s each on 16 vCPUs (AMD EPYC, Intel Xeon).", "LAK ground state, with core levels and field gradients, in VASP (181 atoms): 1,050 s on 16 vCPUs (Intel Xeon).", "HSE06 ground state, with core levels and field gradients, in VASP (181 atoms): 4,112 s on 16 vCPUs (AMD EPYC)."]}